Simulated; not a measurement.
{"material": "amorphous Si₀.₆Hf₀.₄O₂ on SiGe", "family": "amorphous oxides melted in DFT on cubic channels", "design": {"channel": "SiGe", "host": "Si", "guest": "Hf", "share": 0.4, "nitrogen": 0}, "what": "band alignment of amorphous Si₀.₆Hf₀.₄O₂ and SiGe(001), as the mean of 4 stacks", "method": "A stack is periodic, with two abrupt interfaces on SiGe(001), and has no native oxide, interlayer, hydrogen or fixed charge. The insulator has just enough extra anions to take the electrons of the faces' cut bonds. The channel is an unstrained, ordered cell of eight atoms, and not a random alloy. The insulator was first melted and quenched between the faces by the learned potential PET-MAD. It was melted again by Langevin dynamics in r²SCAN (420 eV, Γ point, steps of 3 fs, every mass set to 25 u), for 3.6 ps at 4500 K, and cooled over 8.1 ps. The channel was held as the potential had left it, and its outer three planes were freed below 1100 K. Then r²SCAN relaxed it for up to about eight steps at one k-point, with the channel's inner planes held, and lined up the two sides by the potentials at their atoms. The insulator's edges are medians over 6 cells of the glass alone, which PET-MAD quenched and r²SCAN relaxed. They are from PBE0 with 1/ε∞ of exact exchange, in one snapshot of PET-MAD's zero-point and 300 K vibrations. The channel's edges are HSE06's at r²SCAN's lattice, with the valence edge raised as spin–orbit coupling raises r²SCAN's. The code is our DFT code, but for the channel's lattice and spin–orbit shift and the glass's ε∞, which are VASP's. The optical permittivity is from r²SCAN in VASP.", "check_against_measurements": {"summary": "This method failed its check, on eight pairs whose measured values were already known, all by internal photoemission in one group. The insulator's conduction edge over the channel's valence edge was 0.46 eV off about its mean miss (root mean square), where 0.35 was asked. The same stacks gave about 0.6 without the DFT melt, and one value for every pair would give 0.22. The edge lay 0.4 eV too low on silicon, on average, with ZrO₂'s 0.9 eV too low, and 0.4 eV too high on Ge and GaAs. Barriers for holes weren't scored. The channel's gap, which the barrier for electrons subtracts, is unchecked, as are the density, the permittivity and the bonds.", "properties": {}}, "caveats": ["The channel's faces keep much of the shape that the potential gave them. In trials, about three quarters of silicon's bonds to the insulator outlasted the DFT melt, and a third of Ge's and GaAs's. A silica-rich glass may melt only in part, as half or more of a silica layer's bonds outlasted it too.", "A stack has a gap if r²SCAN gives it over 0.3 eV at its one k-point. The others are averaged in, and the mean is unsound if they are the majority.", "By our own rule, a cell is partly crystallised if its cations' strongest Bragg peak is over half a perfect crystal's. Glassy ones have 0.15 to 0.4 of it, and some lie between.", "The hybrid's gaps of these glasses can miss those of real films by about 2 eV either way. Silica's is 9.9 eV against a measured 8.9 (Afanas'ev and Stesmans, 2000)."], "percent_of_stacks_with_a_gap": 50.0, "channel_gap_ev": 0.881, "values": {"electron_barrier_ev": 2.784, "hole_barrier_ev": 4.316, "insulator_gap_ev": 7.98, "density_g_cm3": 4.301, "optical_permittivity": 2.578}, "standard_errors_of_sampling": {"electron_barrier_ev": 0.43, "hole_barrier_ev": 0.416, "insulator_gap_ev": 0.139, "density_g_cm3": 0.071, "optical_permittivity": 0.025}, "standard_deviation_between_stacks_ev": 0.824, "with_the_glass_edges_from": {"r2scan": {"electron_barrier_ev": 2.033, "hole_barrier_ev": 2.402}, "hse06": {"electron_barrier_ev": 2.222, "hole_barrier_ev": 3.183}, "dielectric_dependent_pbe0_at_rest": {"electron_barrier_ev": 3.031, "hole_barrier_ev": 4.469}}, "partly_crystallised_but_counted_with_the_rest": {"stacks": "0 of 4", "cells_of_the_glass": "0 of 6"}, "without_the_dft_melt": {"electron_barrier_ev": 2.671, "hole_barrier_ev": 4.428}, "definitions": "The barrier for holes is the channel's valence edge less the insulator's, and that for electrons is the insulator's conduction edge less the channel's. By our own rule, the glass's valence edge passes over one filled level for every 20 anions, which in oxides usually puts it 0.2 to 0.7 eV under the highest, and with nitrogen can put it further. Its conduction edge passes over up to as many empty levels that are spread over fewer than ten atoms.", "run_times": ["r²SCAN and HSE06 on the channel's crystal in our DFT code (8 atoms): 40 s on 16 vCPUs (AMD EPYC).", "melt, quench and vibrations of the glass with PET-MAD, 6 runs (105 atoms): 2,410 to 2,754 s each on 4 vCPUs (AMD EPYC).", "r²SCAN relaxation of the glass in our DFT code, 6 runs (105 atoms): 123 to 707 s each on 16 vCPUs (AMD EPYC, Intel Xeon).", "levels of the glass in our DFT code, once with HSE06 and twice with dielectric-dependent PBE0, 6 runs (105 atoms): 325 to 522 s each on 16 vCPUs (AMD EPYC).", "melt and quench of the insulator on the channel with PET-MAD, 4 runs (230 atoms): 1,186 to 1,481 s each on 16 vCPUs (AMD EPYC).", "r²SCAN dynamics of the stack in our DFT code, 156 runs (230 atoms): 723 to 3,872 s each on 16 vCPUs (AMD EPYC, Intel Xeon).", "r²SCAN relaxation of the stack in our DFT code, 8 runs (230 atoms): 186 to 333 s each on 16 vCPUs (AMD EPYC)."]}